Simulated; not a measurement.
{"formula": "MnSO3·3H2O", "space_group": "P2_12_12_1", "property": "orbital make-up of the electronic states", "method": {"name": "r²SCAN+U+rVV10 (U = 1.7 eV on Mn), with Löwdin's projections of the states", "program": "our DFT code", "known_error": "In our tests on eleven compounds of Cr to Ni, VASP's U, which acts on other orbitals than our DFT code's, gave the d states 1 to 9 points more of the valence edge, in one made the lowest empty state another band's, and moved the d states' centre up by up to 0.4 eV and the anion's p down by up to 0.6 in the five where those were compared, while another choice of orbitals often changes a share by 10 to 60% of itself."}, "notes": ["Our DFT code projects the states on free atoms' orbitals, made orthogonal by Löwdin's method, and our own script averages over energy, so counts and shares are approximate.", "A shell's centre is the mean energy of the middle 80% of its filled states, over all its element's atoms, and its marks are the means around their 10% and 90% points. Its count includes its share of the bonds, so a formally empty shell has one too.", "What a shell has below the lowest energy that is counted, as in the 2s bands of N, O and F, is left out, so its count can be short.", "Energies are from the valence-band top, and states are counted down to −12 eV. A shell may have gaps between its marks, so its centre is a mean and needn't be a level. Weight in a distant band can pull a mark far out, and the centre too.", "The U lowers the filled states of the shell that it acts on and raises the empty ones, so these figures depend on its size.", "The shares of the highest filled and the lowest empty state are means over any states that are degenerate with them. Those within 0.3 eV can differ, since a flatter band nearby can outweigh that state.", "The rest of the states lies in shells that aren't named, such as most elements' outer s, or in no orbital, as between the atoms. At the lowest empty state it is so large that the named shells are a poor description. Most metals' empty p shells aren't projected on, so their neighbours' counts and shares take in part of that weight.", "The remaining notes are on the crystal's structure and ground state.", "In our tests on oxides of divalent Mn or Ni, the gap in r²SCAN with a U was mostly too narrow, by up to 1.8 eV.", "r²SCAN+U+rVV10 can choose the wrong magnetic order, or give one to a crystal that really has none."], "structure": {"cell": {"a": 5.587, "b": 9.466, "c": 9.603}, "sites": [["Mn", "4a", 0.2441, 0.1861, 0.2729], ["H", "4a", -0.0001, 0.7441, 0.5386], ["H", "4a", 0.0111, 0.6031, 0.6259], ["H", "4a", 0.0245, 0.4032, 0.1339], ["H", "4a", 0.1707, 0.972, 0.0659], ["H", "4a", 0.0628, 0.0382, 0.6167], ["H", "4a", 0.1803, 0.7914, 0.3476], ["S", "4a", 0.2393, 0.3421, 0.5615], ["O", "4a", -0.0107, 0.7069, 0.6348], ["O", "4a", 0.0073, 0.7996, 0.3666], ["O", "4a", 0.0106, 0.427, 0.599], ["O", "4a", 0.0566, 0.5778, 0.1342], ["O", "4a", 0.2152, 0.9895, 0.6325], ["O", "4a", 0.2242, 0.6286, 0.9057]], "relaxed_in": "r²SCAN+U+rVV10 (U = 1.7 eV on Mn)", "starting_structure": "a measured one from the Crystallography Open Database"}, "values": {"filled_shells": {"Mn 3d": {"electrons_per_atom": 5.2, "centre_eV": -1.99, "lower_mark_eV": -4.8, "upper_mark_eV": -0.2}, "H 1s": {"electrons_per_atom": 0.4, "centre_eV": -8.14, "lower_mark_eV": -9.1, "upper_mark_eV": -5.1}, "S 3p": {"electrons_per_atom": 2.1, "centre_eV": -5.55, "lower_mark_eV": -7.6, "upper_mark_eV": -0.7}, "O 2p": {"electrons_per_atom": 5.0, "centre_eV": -4.67, "lower_mark_eV": -8.5, "upper_mark_eV": -1.6}}, "shares_within_0.3_eV_of_the_valence_band_top_percent": {"Mn 3d": 52, "O 2p": 39, "S 3p": 2, "H 1s": 1, "the rest": 7}, "shares_within_0.3_eV_of_the_conduction_band_bottom_percent": {"Mn 3d": 47, "S 3p": 13, "H 1s": 9, "O 2p": 9, "the rest": 23}, "shares_of_the_highest_filled_state_percent": {"Mn 3d": 53, "O 2p": 40, "S 3p": 2, "the rest": 6}, "shares_of_the_lowest_empty_state_percent": {"H 1s": 27, "S 3p": 10, "O 2p": 5, "Mn 3d": 2, "the rest": 56}}, "ground_state": {"method": "r²SCAN+U+rVV10", "program": "our DFT code", "energy_above_hull_meV_per_atom": 30, "magnetic_order": "antiferromagnetic"}, "run_times": {"this_property": ["Our DFT code, r²SCAN+U+rVV10 single point with density of states (112 atoms, 3×3×3 k-mesh, 6×6×6 k-mesh for the density of states, spin-polarised): 23 min on 16 vCPUs (AMD EPYC)."]}}